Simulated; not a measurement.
{"formula": "KSn3Br7", "space_group": "C2/m", "property": "electric field gradients and quadrupole couplings", "method": {"name": "r²SCAN+rVV10", "program": "dft", "known_error": "In our tests on 74 crystals, 83 quadrupole couplings of various elements lay typically 10% from the measured ones, and within 25% four times in five, though small ones can be far off."}, "notes": ["The gradients are for atoms at rest. Vzz is the tensor's principal value of largest size. A coupling is the size of eQVzz/h, for the isotope's tabulated quadrupole moment Q (Stone, IAEA, INDC(NDS)-0833, 2021). A site's number counts its element's sites in the structure's order.", "Spin–orbit coupling is left out, which can move the gradients at and beside Sn. In our tests it moved some heavy elements' by next to nothing, and Bi's in Bi₂Se₃ by over half.", "The remaining notes are on the crystal's structure and ground state.", "The gap of a halide in r²SCAN+rVV10 is typically 25 to 35% too narrow, by our tests."], "values": {"sites": {"K": {"Vzz_1e21_V_per_m2": -1.75, "asymmetry": 0.01, "isotope": "39K", "quadrupole_coupling_size_MHz": 2.56, "highest_NQR_line_MHz": 1.28}, "Sn1": {"Vzz_1e21_V_per_m2": 2.66, "asymmetry": 0.43}, "Sn2": {"Vzz_1e21_V_per_m2": 5.46, "asymmetry": 0.15}, "Br1": {"Vzz_1e21_V_per_m2": 24.8, "asymmetry": 0.72, "Vzz_axis": "along b (towards a neighbouring Sn)", "isotope": "79Br", "quadrupole_coupling_size_MHz": 185, "highest_NQR_line_MHz": 100}, "Br2": {"Vzz_1e21_V_per_m2": -6.22, "asymmetry": 0.38, "Vzz_axis": "towards a neighbouring K", "isotope": "79Br", "quadrupole_coupling_size_MHz": 46.4, "highest_NQR_line_MHz": 23.8}, "Br3": {"Vzz_1e21_V_per_m2": -14.3, "asymmetry": 0.4, "Vzz_axis": "at 78° to its shortest bond (to Sn)", "isotope": "79Br", "quadrupole_coupling_size_MHz": 107, "highest_NQR_line_MHz": 54.7}}}, "structure": {"cell": {"a": 9.406, "b": 10.955, "c": 7.152, "beta": 106.96}, "sites": [["K", "2a", 0, 0, 0], ["Sn", "2b", 0, 0.5, 0], ["Sn", "4h", 0, 0.2719, 0.5], ["Br", "2c", 0, 0, 0.5], ["Br", "4i", 0.3392, 0, 0.2957], ["Br", "8j", 0.1783, 0.2941, 0.2172]], "relaxed_in": "r²SCAN+rVV10", "starting_structure": "a calculated one from the Alexandria database"}, "ground_state": {"method": "r²SCAN+rVV10", "program": "dft", "energy_above_hull_meV_per_atom": 68, "magnetic_order": "none"}, "notes_on_the_results": {"notes": ["By Löwdin's projections, Br1's p orbital along the axis of Vzz holds 1.64 electrons, and the two across it 1.93 each on average; Br2's p orbital along the axis of Vzz holds 1.85 electrons, and the two across it 1.77 each on average; Br3's p orbital along the axis of Vzz holds 1.91 electrons, and the two across it 1.75 each on average. These counts move charge from anions to cations, so they compare only between sites with like neighbours, and to about 0.03 electron. In our tests such counts followed large changes of a gradient, but not always those of about 10%."]}, "run_times": {"this_property": ["r²SCAN+rVV10 single point with electric field gradients (11 atoms, 128 k-points): 12 s on 16 vCPUs (Intel Xeon).", "r²SCAN+rVV10 single point (11 atoms, 128 k-points): 29 s on 16 vCPUs (Intel Xeon).", "Together these used 11 vCPU-minutes."]}}